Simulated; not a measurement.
{"formula": "Pd3Si", "space_group": "Pnma", "property": "relaxed structure and ground state", "method": {"name": "PBE0", "program": "dft", "in_general": "The crystal is relaxed with density functional theory in a plane-wave PAW code, using PBE0, a hybrid functional with a quarter of exact exchange, with spin. DFT starts from a learned potential's guess (PET-MAD or PET-OMat) where that lies near the starting structure, and from the starting structure too where the guess goes far. A few collinear magnetic orders are tried wherever a moment survives, and the relaxation keeps the starting symmetry unless such an order lowers it. All this is at 0 K, for perfectly ordered crystals, without zero-point energy, spin–orbit coupling, a Hubbard U or long-range dispersion forces. Here r²SCAN relaxes each crystal first and searches its magnetic orders. PBE0 then relaxes it again on a coarser k-mesh, and its energy is corrected to the usual mesh by the change that r²SCAN shows between the two. In HSE06, where we tested it, that leaves an error of about 2 meV per atom in an insulator, and up to 20 in a metal. Where both functionals give a crystal no moments and a gap of over 0.15 eV, and r²SCAN shows that the coarser mesh displaces its structure, that is corrected in the same way."}, "notes": ["PBE0 began from r²SCAN's result, and ran on a coarser k-mesh. Its energy is corrected to the usual mesh by the change that r²SCAN shows between the two, which in a metal leaves it uncertain by 5 to 20 meV per atom."], "values": {"volume_Å3_per_atom": 14.46, "density_g_per_cm3": 9.97, "formation_energy_eV_per_atom": -0.766, "band_gap_eV": 0.0, "magnetic_order": "none"}, "structure": {"cell": {"a": 5.849, "b": 7.558, "c": 5.233}, "sites": [["Pd", "4c", 0.0088, 0.25, 0.1042], ["Pd", "8d", 0.1767, 0.0543, 0.6735], ["Si", "4c", 0.3905, 0.25, 0.9634]], "relaxed_in": "PBE0", "starting_structure": "a calculated one from the Materials Project", "before_relaxation": {"space_group": "Pnma", "cell": {"a": 5.823, "b": 7.556, "c": 5.292}, "sites": [["Pd", "4c", 0.0054, 0.25, 0.0965], ["Pd", "8d", 0.1783, 0.0521, 0.6769], ["Si", "4c", 0.394, 0.25, 0.9701]]}}, "notes_on_the_results": {"notes": ["Relaxed Pd₃Si: space group Pnma, 16 atoms in the primitive cell, 14.46 Å³ per atom, 9.97 g/cm³", "Neighbours: Pd1 has 2 Si at 2.35 and 2.37 Å (125° apart) and 8 Pd at 2.80 to 2.97 Å. Pd2 has 3 Si (1 at 2.35, 1 at 2.46 and 1 at 2.58 Å) and 10 Pd at 2.80 to 3.03 Å. Si has 8 Pd at 2.35 to 2.58 Å. The shortest Si–Si distance is 3.68 Å.", "DFT ends in this structure both from the starting structure and from a learned potential's guess. Those two relaxations were in r²SCAN, from whose result PBE0 went on.", "Formation energy: −0.766 eV per atom, from fcc Pd (space group Fm-3m, ferromagnetic in the lowest state that our search found in PBE0, unlike the real metal) and Si (space group Fd-3m).", "Magnetism: no moments. No lower state with moments came from a search in r²SCAN, or from a start with high spins in PBE0.", "r²SCAN had relaxed the crystal to 14.51 Å³ per atom.", "Band gap (PBE0): none, so it is a metal."]}, "run_times": {"this_calculation": ["r²SCAN single point, 4 runs (16 atoms): from 9 s (64 k-points) to 21 s (54 k-points, spin-polarised) on 4 vCPUs (AMD EPYC), summing to 63 s.", "r²SCAN single point, 4 runs (16 atoms): from 10 s (144 k-points, spin-polarised, light settings) to 20 s (420 k-points) on 16 vCPUs, summing to 50 s.", "r²SCAN relaxation, 3 runs (16 atoms): from 7 s (180 k-points, 2 steps) to 17 s (180 k-points, 7 steps) on 16 vCPUs (AMD EPYC), summing to 33 s.", "PBE0 single point (16 atoms, 64 k-points): 3.0 min on 16 vCPUs (Intel Xeon).", "PBE0 single point, 2 runs (16 atoms, 64 k-points, spin-polarised): 3.9 to 4.7 min each on 32 vCPUs (AMD EPYC).", "PBE0 relaxation (16 atoms, 64 k-points, 6 steps): 15 min on 16 vCPUs (Intel Xeon).", "Together these used 9.8 vCPU-hours."]}}